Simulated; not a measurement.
{"formula": "Ni3Si2", "space_group": "Pnma", "property": "plasma frequency and Fermi velocity", "method": {"name": "r²SCAN", "program": "The DFT code and BoltzTraP2 26.3.1", "known_error": "In our tests on 28 metals, its plasma frequencies missed the measured ones by 13% in the median and were mostly too high, most of all in the magnets Fe and FeSn, at 1.7 and 2.6 times the measured."}, "notes": ["BoltzTraP2 interpolated the bands from 7320 irreducible k-points. The sums over the Fermi surface are at 300 K, without spin–orbit coupling. The plasma frequency is Drude's, unscreened. All electrons are taken to have one mean free path λ, which isn't calculated. Correlations that make electrons heavier are left out."], "structure": {"cell": {"a": 6.433, "b": 4.818, "c": 7.437}, "sites": [["Ni", "4c", 0.0884, 0.25, 0.1304], ["Ni", "8d", 0.2489, 0.5011, 0.3797], ["Si", "4c", 0.4072, 0.25, 0.637], ["Si", "4c", 0.4385, 0.25, 0.0941]], "relaxed_in": "r²SCAN", "starting_structure": "a guess, made by putting other elements into another crystal's structure, and relaxing or resizing it with learned potentials"}, "values": {"plasma_frequency_eV": 4.06, "rms_fermi_velocity_1e5_m_per_s": 3.75, "resistivity_times_mean_free_path_1e-16_ohm_m2": 12.4, "lowest_plasma_frequency_eV": 3.11, "highest_plasma_frequency_eV": 5.04, "resistivity_times_mean_free_path_along_best_axis_1e-16_ohm_m2": 8.94, "resistivity_times_mean_free_path_along_worst_axis_1e-16_ohm_m2": 18.8}, "ground_state": {"method": "r²SCAN", "program": "dft", "energy_above_hull_meV_per_atom": 41, "magnetic_order": "none"}, "notes_on_the_results": {"notes": ["The plasma frequency is 5.04 eV along a, 3.78 along b and 3.11 along c, with a root mean square of 4.06. On their own k-mesh, these sums have 0.52 states per eV and atom at the Fermi level.", "The resistivity times λ is 8.94 × 10⁻¹⁶ Ω m² along a, 13.0 along b and 18.8 along c, with a harmonic mean of 12.4.", "The remaining notes are on the crystal's structure and ground state.", "Another structure of this formula, one from the Materials Project in space group Cmcm, lies 38 meV per atom below the crystal."]}, "run_times": {"this_property": ["r²SCAN single point with band energies, 25 runs (20 atoms, 200 k-points): from 21 s (bands at 69 k-points) to 96 s (bands at 665 k-points) on 16 vCPUs (Intel Xeon), summing to 26 min.", "BoltzTraP2, band interpolation and Boltzmann transport, 5 runs (20 atoms, 8 bands): from 3 s (69 irreducible k-points) to 44 s (2,646 irreducible k-points) on 4 vCPUs (AMD EPYC), summing to 66 s.", "BoltzTraP2, band interpolation and Boltzmann transport (20 atoms, 8 bands, 7,320 irreducible k-points): 2.5 min on 32 vCPUs (AMD EPYC).", "Together these used 8.2 vCPU-hours."]}}